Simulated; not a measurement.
{"formula": "ThOTe", "space_group": "P4/nmm", "property": "refractive index and optical absorption", "method": {"name": "r²SCAN with spin–orbit coupling, by independent particles, with the shift that would give HSE06's gap without the coupling, and without excitons, local fields or phonons", "program": "dft", "known_error": "In our tests it missed 15 measured gaps of compounds of Tl, Pb or Bi by 0.4 eV on average, mostly too low, and eight refractive indices were 4% too high."}, "notes": ["Each transition is smeared by 0.1 eV, which limits how well an onset is placed.", "Local fields would lower the index and the absorption most for light polarised perpendicular to its layers. In our tests on four layered semiconductors, that index less the one within the layers was 0.2 to 0.6 too high, so a large birefringence may be half the real one, and a small one many times too small or of the wrong sign.", "The onsets share the error of HSE06's gap. In our tests on 150 semiconductors to which it gave 1 to 4 eV, HSE06 missed the measured gap by 0.3 eV on average, and was up to about 1 eV too narrow in ionic ones.", "The remaining notes are on the crystal's structure and ground state.", "With spin–orbit coupling a gap in r²SCAN is usually too narrow, so it needn't be nearer the real one than the gap without."], "caution": "Some of these results are doubtful; see the notes after them.", "structure": {"origin_choice": 2, "cell": {"a": 4.041, "c": 8.969}, "sites": [["Th", "2c", 0.25, 0.25, 0.1466], ["O", "2a", 0.75, 0.25, 0], ["Te", "2c", 0.25, 0.25, 0.6724]], "relaxed_in": "r²SCAN", "starting_structure": "a measured one from the Crystallography Open Database"}, "values": {"refractive_index_at_long_wavelengths": 2.83, "electronic_permittivity": 8.0, "refractive_index_at_589_nm": 3.16, "refractive_index_at_589_nm_by_polarisation": {"across c": 3.31, "along c": 2.84}, "birefringence_at_long_wavelengths": 0.358, "birefringence_at_589_nm": 0.473, "abbe_number": null, "onset_of_direct_absorption_at_1_per_μm_eV": 1.45, "onset_above_band_gap_eV": 0.34, "onset_of_direct_absorption_at_10_per_μm_eV": 2.74, "direct_absorption_at_589_nm_per_μm": 5.7, "efficiency_of_an_ideal_solar_cell_0.5_μm_thick_by_direct_absorption_percent": 23.8}, "measured": ["The measured optical gap is 1.45 eV, at an unstated temperature, by optical absorption, on a single crystal, taken here to be of the form with space group P4/nmm (Koscielski et al., Inorganic Chemistry, 2012).", "A measured optical gap includes the effect of vibrations, which usually narrow it, by as much as 1 eV in the widest gaps. The exciton's binding lowers it too, and only some calculations include that. It can lie above a calculated one where the gap is indirect or forbidden, or where it is read from a Tauc plot, which depends on the kind of transition that is assumed."], "ground_state": {"method": "r²SCAN", "program": "dft", "energy_above_hull_meV_per_atom": 0, "magnetic_order": "none"}, "notes_on_the_results": {"notes": ["Every transition is moved up by 0.32 eV, which without the coupling would make the least direct gap 1.42 eV, as in HSE06. The coupling narrows r²SCAN's least direct gap by 0.30 eV, to 0.79 eV, which the shift makes 1.12 eV. It narrows r²SCAN's band gap by 0.30 eV, and the same change turns the 1.42 eV in HSE06 into 1.12 eV.", "Direct absorption that is under 1 per μm, but can still matter in a thick piece, begins at the least direct gap of 1.12 eV.", "Some polarisation reaches 1 per μm at 1.38 eV, and at 2.75 eV all of them do, a spread of 1.37 eV. By axis, it is first reached at 1.38 eV across c and 2.75 eV along c.", "Up to 8 eV, the mean ε₂, smoothed, has a peak of 10 at 3.6 eV.", "Light of 589 nm lies above the direct gap, so the index there is the real part of a complex one, which we haven't tested and which can change fast with the wavelength. The mean index rises by 0.1018 from 656 to 486 nm, for an Abbe number of 21.2, which doesn't count, since the crystal absorbs at or near those wavelengths.", "Sunlight (AM1.5G) offers 43.9 mA/cm² above the band gap of 1.12 eV, of which a film 500 nm thick on a mirror, with no reflection at its front, absorbs 31.7. With only the radiative loss of a perfect absorber with that gap, a film's efficiency would be 23.8%.", "Without the coupling, by the same functional and shift, absorption would reach 1 per μm at 1.66 eV, which is 0.24 eV above its band gap of 1.42 eV; the spread between polarisations would be 1.31 eV; at 589 nm the absorption would be 7.2 per μm and the index 3.30; a film's efficiency would be 24.9%.", "The remaining notes are on the crystal's structure and ground state.", "The crystal's relaxation moved far from the starting structure.", "Its volume ends 14% larger and its cell's c ends 19% longer than in the measured structure from which it began, which is beyond the usual error.", "At its size, the gap in r²SCAN is typically 20 to 40% too narrow, by our tests, and can be under half the real one."]}, "run_times": {"this_property": ["r²SCAN single point, 2 runs (6 atoms): 6 s (64 k-points) and 8 s (294 k-points) on 4 vCPUs (AMD EPYC).", "HSE06 single point with band energies (6 atoms, 147 k-points, bands at 1 k-point): 22 s on 16 vCPUs (AMD EPYC).", "r²SCAN+SOC single point with band energies (6 atoms, 64 k-points, with a search for the band edges over many further k-points): 9 s on 16 vCPUs (AMD EPYC).", "r²SCAN+SOC single point with independent-particle optics (6 atoms, 324 k-points, 20,736-point k-mesh for the optics, 104 empty bands): 16 min on 32 vCPUs (AMD EPYC).", "r²SCAN single point with independent-particle optics (6 atoms, 324 k-points, 20,736-point k-mesh for the optics, 52 empty bands): 2.4 min on 16 vCPUs (AMD EPYC).", "r²SCAN single point with independent-particle optics (6 atoms, 100 k-points, 52 empty bands): 81 s on 4 vCPUs (AMD EPYC).", "Together these used 9.5 vCPU-hours."]}}